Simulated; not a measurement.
{"formula": "MgTi2Ni3", "space_group": "P4/mmm", "property": "relaxed structure and formation energy", "method": {"name": "r²SCAN", "program": "dft", "known_error": "On magnetic metals in our tests, it missed measured formation enthalpies by 0.08 eV per atom and volumes by 2% on average. Its competing phases and elements may have used any of our builds. Put on one zero, their energies agreed within 0.13 meV per atom in nine of ten, but about one magnetic run in fifty ended in another state."}, "notes": ["A learned potential took the relaxation's first steps, and DFT finished it. No distortion of lower symmetry was looked for, except any that an order of spins or orbitals brings, so the crystal may be unstable against one.", "The hull is built from a list of measured and predicted phases of these elements, in the same method. Most of those were relaxed by a learned potential and then loosely by DFT, which in a few left the potential's cell as it was.", "In our tests the cohesive energies of 22 transition metals missed by 0.4 eV per atom on average, and a compound carries its elements' errors in proportion.", "The states at the Fermi level are averaged over about 0.1 eV.", "A label such as Ni1 counts that element's sites, in the structure's order.", "The formation energy is relative to hcp Mg, ω-Ti (lower in r²SCAN than its usual form) and ferromagnetic fcc Ni.", "Our list of phases has no other structure of this formula, so none was compared."], "caution": "Some of these results are doubtful; see the notes after them.", "structure": {"cell": {"a": 3.011, "c": 9.154}, "sites": [["Mg", "1a", 0, 0, 0], ["Ti", "2g", 0, 0, 0.3354], ["Ni", "1d", 0.5, 0.5, 0.5], ["Ni", "2h", 0.5, 0.5, 0.1985]], "relaxed_in": "r²SCAN", "before_relaxation": {"source": "a calculated one from the Alexandria database", "space_group": "P4/mmm", "cell": {"a": 3.025, "c": 9.24}, "sites": [["Mg", "1a", 0, 0, 0], ["Ti", "2g", 0, 0, 0.3352], ["Ni", "1d", 0.5, 0.5, 0.5], ["Ni", "2h", 0.5, 0.5, 0.195]]}}, "values": {"formation_energy_eV_per_atom": -0.327, "energy_above_hull_meV_per_atom": 37, "cohesive_energy_eV_per_atom": 4.5, "band_gap_eV": 0.0, "states_at_fermi_level_per_eV_per_atom": 0.81, "unenhanced_sommerfeld_coefficient_mJ_per_K2_per_mol_of_atoms": 1.9, "density_g_per_cm3": 5.92, "volume_Å3_per_atom": 13.84, "magnetic_order": "antiferromagnetic", "kind_of_order_is_decided_in_this_method": true, "net_moment_μB_per_formula_unit": 0.0, "dimensions_of_bonding": 3, "is_polar": false, "nearest_neighbours_Å": {"Ti–Ni": 2.47, "Mg–Ni": 2.8}, "neighbours": {"Mg": "8 Ni at 2.80 Å, 4 Mg at 3.01 Å and 2 Ti at 3.07 Å", "Ti": "8 Ni (4 at 2.47 and 4 at 2.61 Å), 5 Ti at 3.01 Å and 1 Mg at 3.07 Å", "Ni1": "8 Ti at 2.61 Å and 6 Ni (2 at 2.76 and 4 at 3.01 Å)", "Ni2": "4 Ti at 2.47 Å, 5 Ni (1 at 2.76 and 4 at 3.01 Å) and 4 Mg at 2.80 Å"}, "lowest_mixture_of_other_formulas": [{"formula": "TiNi", "space_group": "Cmcm", "share_of_atoms": 0.444, "formation_energy_eV_per_atom": -0.4, "structure_is_from": "the Materials Project"}, {"formula": "Mg3TiNi2", "space_group": "Fd-3m", "share_of_atoms": 0.333, "formation_energy_eV_per_atom": -0.249, "structure_is_from": "the Materials Project"}, {"formula": "TiNi3", "space_group": "P6_3/mmc", "share_of_atoms": 0.222, "formation_energy_eV_per_atom": -0.465, "structure_is_from": "the Materials Project"}], "energy_above_that_mixture_meV_per_atom": 37}, "notes_on_the_results": {"notes": ["The relaxed crystal is itself among the listed phases, one from Alexandria.", "Only some starts reach its moments, and DFT often gives such a metal moments that the real one lacks, so this one's may not be real."]}, "run_times": {"relaxation_and_ground_state": ["The learned potential PET-OMat, first guess at the structure, which DFT may not use (6 atoms): 13 s on 4 vCPUs (AMD EPYC).", "r²SCAN single point, 14 runs: from 7 s (6 atoms, 486 k-points, light settings) to 24 s (12 atoms, 324 k-points, spin-polarised, light settings) on 4 vCPUs (AMD EPYC), summing to 2.9 min.", "r²SCAN single point, 3 runs (12 atoms, spin-polarised): from 15 s (512 k-points) to 23 s (400 k-points, light settings) on 16 vCPUs (AMD EPYC), summing to 57 s.", "r²SCAN relaxation, 3 runs (6 atoms, 432 k-points): from 11 s (4 steps) to 24 s (spin-polarised, 5 steps) on 4 vCPUs (AMD EPYC), summing to 53 s.", "r²SCAN relaxation (12 atoms, 512 k-points, spin-polarised, 5 steps): 21 s on 16 vCPUs (AMD EPYC).", "r²SCAN single point with band energies (12 atoms, 512 k-points, bands at 144 k-points, spin-polarised): 24 s on 16 vCPUs (AMD EPYC).", "Together these used 43 vCPU-minutes."]}}